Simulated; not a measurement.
{"formula": "BaAg2SiSe3S", "space_group": "Cm", "property": "infrared spectrum", "method": {"name": "r²SCAN+rVV10, from the harmonic vibrations at Γ and the Born charges, with the response to a field in r²SCAN", "program": "dft", "known_error": "In our tests of r²SCAN on 200 measured infrared and Raman lines of 41 crystals, half of the frequencies were within 1.6% and nine in ten within 7%, soft ones worst, but no intensity was compared with a measurement."}, "notes": ["By symmetry, the optical modes are 12A′ + 9A″, seen in both Raman and infrared spectra.", "Only a few kinds of bond are examined in naming a mode's motion, so it may also stretch others.", "The lines are at their harmonic, transverse frequencies, and a negative one is imaginary. Stability away from Γ wasn't calculated. Intensities are areas, averaged over directions and for a mole of the formula as it's written. A relative one has the largest as 100. Brackets give the direction of the field that is absorbed. Only the main shares of the kinetic energy are given.", "The remaining notes are on the crystal's structure and ground state.", "r²SCAN+rVV10 puts Cu's and Ag's filled d levels too high, so such a compound's gap is typically 0.6 to 1.1 eV too narrow, and can close."], "caution": "Some of these results are doubtful; see the notes after them.", "values": {"infrared_active_lines": 21, "strongest_line_cm-1": 499, "its_intensity_km_per_mol": 536, "total_intensity_km_per_mol": 1922, "highest_polar_longitudinal_frequency_cm-1": 521, "lines": [{"frequency_cm-1": -13, "symmetry": "A″ (∥ b)", "relative_intensity": 0, "raman_active": true, "kinetic_energy": "Ag 99%"}, {"frequency_cm-1": 37, "symmetry": "A″ (∥ b)", "relative_intensity": 0, "raman_active": true, "kinetic_energy": "Se 36%, Ag 32%, Ba 30%"}, {"frequency_cm-1": 40, "symmetry": "A′ (⊥ b)", "relative_intensity": 0, "raman_active": true, "kinetic_energy": "Ba 40%, Ag 28%, Se 26%"}, {"frequency_cm-1": 51, "symmetry": "A′ (⊥ b)", "relative_intensity": 0, "raman_active": true, "kinetic_energy": "Ag 61%, Ba 24%"}, {"frequency_cm-1": 79, "symmetry": "A′ (⊥ b)", "relative_intensity": 0, "raman_active": true, "kinetic_energy": "Ag 86%"}, {"frequency_cm-1": 80, "symmetry": "A″ (∥ b)", "relative_intensity": 0, "raman_active": true, "kinetic_energy": "Ag 74%, Se 22%"}, {"frequency_cm-1": 100, "symmetry": "A′ (⊥ b)", "relative_intensity": 23, "raman_active": true, "kinetic_energy": "Ba 45%, Se 35%"}, {"frequency_cm-1": 111, "symmetry": "A″ (∥ b)", "relative_intensity": 27, "raman_active": true, "kinetic_energy": "Se 45%, Ba 44%"}, {"frequency_cm-1": 116, "symmetry": "A′ (⊥ b)", "relative_intensity": 27, "raman_active": true, "kinetic_energy": "Ba 42%, Se 41%"}, {"frequency_cm-1": 124, "symmetry": "A′ (⊥ b)", "relative_intensity": 3, "raman_active": true, "kinetic_energy": "Se 78%", "motion": "bends SiSe₃S groups"}, {"frequency_cm-1": 129, "symmetry": "A″ (∥ b)", "relative_intensity": 1, "raman_active": true, "kinetic_energy": "Se 52%, Ag 41%", "motion": "stretches Ag–Se"}, {"frequency_cm-1": 145, "symmetry": "A′ (⊥ b)", "relative_intensity": 0, "raman_active": true, "kinetic_energy": "Se 38%, S 35%, Ag 20%"}, {"frequency_cm-1": 151, "symmetry": "A″ (∥ b)", "relative_intensity": 0, "raman_active": true, "kinetic_energy": "Se 95%", "motion": "turns SiSe₃S groups"}, {"frequency_cm-1": 157, "symmetry": "A″ (∥ b)", "relative_intensity": 0, "raman_active": true, "kinetic_energy": "Se 86%", "motion": "bends SiSe₃S groups"}, {"frequency_cm-1": 188, "symmetry": "A′ (⊥ b)", "relative_intensity": 10, "raman_active": true, "kinetic_energy": "Se 51%, S 40%", "motion": "bends SiSe₃S groups"}, {"frequency_cm-1": 192, "symmetry": "A′ (⊥ b)", "relative_intensity": 5, "raman_active": true, "kinetic_energy": "Se 74%", "motion": "bends SiSe₃S groups"}, {"frequency_cm-1": 242, "symmetry": "A″ (∥ b)", "relative_intensity": 14, "raman_active": true, "kinetic_energy": "S 85%", "motion": "bends SiSe₃S groups"}, {"frequency_cm-1": 271, "symmetry": "A′ (⊥ b)", "relative_intensity": 0, "raman_active": true, "kinetic_energy": "Se 48%, S 35%, Si 16%", "motion": "stretches Si–Se symmetrically"}, {"frequency_cm-1": 404, "symmetry": "A′ (⊥ b)", "relative_intensity": 75, "raman_active": true, "kinetic_energy": "Si 83%, Se 16%", "motion": "stretches Si–Se antisymmetrically"}, {"frequency_cm-1": 413, "symmetry": "A″ (∥ b)", "relative_intensity": 70, "raman_active": true, "kinetic_energy": "Si 82%, Se 18%", "motion": "stretches Si–Se antisymmetrically"}, {"frequency_cm-1": 499, "symmetry": "A′ (⊥ b)", "relative_intensity": 100, "raman_active": true, "kinetic_energy": "Si 60%, S 39%", "motion": "stretches Si–S"}]}, "structure": {"cell": {"a": 8.171, "b": 9.932, "c": 6.347, "beta": 129.27}, "sites": [["Ag", "4b", 0, 0.2435, 0], ["Ba", "2a", 0.4861, 0, 0.4889], ["Si", "2a", -0.0059, 0, 0.513], ["Se", "2a", 0.6525, 0, 0.1233], ["Se", "4b", 0.1473, 0.1893, 0.5059], ["S", "2a", 0.0221, 0, 0.8692]], "relaxed_in": "r²SCAN+rVV10", "starting_structure": "a calculated one from the Open Quantum Materials Database"}, "ground_state": {"method": "r²SCAN+rVV10", "program": "dft", "energy_above_hull_meV_per_atom": 11, "magnetic_order": "none"}, "notes_on_the_results": {"notes": ["The Born charges, as means over directions and each element's atoms, are 1.14 for Ag, 2.77 for Ba, 2.79 for Si, −1.91 for Se and −2.09 for S. A line's dipole needn't follow from the mean Born charges, since their principal values run from 0.59 to 1.43 for Ag, from −2.61 to −1.45 for Se and from −2.97 to −1.63 for S.", "The lowest vibration at Γ, at 13i cm⁻¹, is too near zero to tell whether the crystal would distort."]}, "run_times": {"this_property": ["r²SCAN+rVV10 finite-difference Γ-point phonons with their ground state (8 atoms, 5×5×5 k-mesh): 3.0 min on 16 vCPUs (Intel Xeon).", "r²SCAN DFPT permittivity and Born charges with their ground state (8 atoms, 5×5×5 k-mesh, further k-points of its own for the field's response): 36 s on 16 vCPUs (AMD EPYC).", "Together these used 58 vCPU-minutes."]}}